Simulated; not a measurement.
{"what": "Modifying a surface, as before an etch: added HCl, on a rearranged form of α-cristobalite SiO₂(101) with NH₂", "coverage": "8 HCl molecules in the cell, which is 4.9 per nm², or 2 for each (1×1) cell of the unreconstructed face", "series": "The coverage changes, through 1, 2, 4, 6 and 8 in the cell.", "method": "Plane-wave PAW DFT in our DFT code, with a smooth cutoff centred on 570 eV, a Γ-centred 2×2 mesh, a dipole correction, and Gaussian smearing of 0.02 eV, extrapolated to zero. Slabs and gases were relaxed in r²SCAN+rVV10. RPBE, rev-vdW-DF2 and HSE06 are single points on the r²SCAN+rVV10 structures and lattice, and of those only rev-vdW-DF2 has dispersion. The cell keeps the untreated lattice, so a modified layer can be strained. Energies have no zero-point, thermal or spin–orbit terms, and none is a barrier. Each slab's energy had a search for lower electronic states, spin-polarised ones included (a lighter one in HSE06). Each gas is the lowest of a few shapes, in each functional's own lowest spin, which needn't be the measured ground state.", "starting_surface": "H₂₄N₈O₅₆Si₃₂, over 163.2 Å². The slab was cut from the bulk crystal, with two sheets of tetrahedra. Its lowest layers are held at the bulk's places, and their cut bonds are capped with H. Its top was annealed with the learned potential PET-MAD-S 1.6, and r²SCAN+rVV10 then chose among several forms. Its top sheet keeps the crystal's tilts. In r²SCAN+rVV10 another pattern of tilts is lower, by 9 meV for each NH₂. All that, and any count in its name, describes the surface as it was first made. A further search with nothing added, on learned potentials and then in DFT, found a rearranged form, which is the start here. Its energy against the first, in eV a cell, is -0.12 in r²SCAN+rVV10, +0.04 in RPBE and -0.10 in rev-vdW-DF2. Back bonds broken: none. New ones: none. A real surface needn't have this form.", "search": "Basin hopping with short anneals, on the learned potentials PET-MAD-XS and PET-MAD-S (1.6), which have no spin, tried 22,808 structures, with the added atoms on the surface, in its bonds and beneath it. The lowest from a search that began on the surface as it was first made was a start and a candidate too. The lowest structures at a neighbouring coverage (after a further search) and with other added elements were also tried here, first on a learned potential. The structure shown was missed by this coverage's own search, and found by a further search from a neighbouring coverage's lowest. The surface's own atoms could move, but none was added or lost. A structure didn't count if a molecule had come off (but for a hydride that hydrogen bonds hold), if two like added atoms had bonded, if one lay among the held atoms, or if it stood over 6 Å above the starting top. DFT calculated 22 of them and relaxed 10, with PET-MAD-S choosing the optimiser's steps. The lowest in this cell needn't be the real surface's form, nor one that it can reach.", "known_errors": "This surface's values haven't been checked against measurements. On elemental metals, r²SCAN+rVV10 overbound 14 measured adatoms by a mean 12% of their bonds (0.41 eV), and RPBE erred by 5%. Against nine measured enthalpies of reactions among main-group gases, the bare electronic energies were off by a mean 2% (0.16 eV) in r²SCAN+rVV10, 8% in RPBE, 5% in rev-vdW-DF2 and 2% in HSE06. Against four of tungsten's fluorides, which also lack spin–orbit coupling, r²SCAN+rVV10 overbound by a mean 7% (0.9 eV). Removal energies haven't been checked against measurements, and aren't etch rates. They can jump by several eV between coverages, with how well the hole heals. Of about 1,600 whose remaining atoms another calculation also reached, a fifth were over 10% lower with the rest in its lowest known form. RPBE's removal energies can be far below the others'. In one test each on Si, TiN and HfO₂, relaxing the slabs in RPBE at its own volume raised them by 1, 5 and 19% (up to 0.65 eV), which closed under a fifth of that difference. A second search, twice as hard and from another seed, ended over 0.05 eV a cell above or below the first in 3 of 78 plain overlayers, and in 33 of 76 rebuilt layers. Those 33 differed by a median 3% of the mean reaction energy (0.04 eV), and four by over 10%. On the same structures and one k-point, VASP differed from our DFT code by a mean 0.7% in both 173 reaction energies (0.01 eV) and 100 removal energies (0.03 eV).", "lowest_structure_in_r²SCAN+rVV10": "The added atoms lie on the surface, and break none of its back bonds. Still whole: 0 of the 8 HCl. Formed, and still on the surface: 4 NH₄⁺.", "reaction_energies_eV (negative is downhill)": [{"reaction": "HCl(g) → HCl(surface, split or whole)", "mean_from_the_starting_surface": {"r²SCAN+rVV10": -1.05, "RPBE": -0.74, "rev-vdW-DF2": -0.98, "HSE06": -0.9}, "methods_on_its_sign": "they agree", "mean_from_6_to_8_in_the_cell": {"r²SCAN+rVV10": -1.08, "RPBE": -0.97, "rev-vdW-DF2": -1.01, "HSE06": -1.06}}], "taking_off_an_atom": {"about": "The energy to take one atom of the surface into the gas, alone or with ligands from within 5 Å. PET-MAD-S ranked up to 12 unlike atoms that have enough within that reach, mostly with only their own and the nearest others, and DFT relaxed what the easiest of those left behind. That had no further search, so each value is an upper bound on its reaction's energy in this cell. A lone atom was taken from a modified site. Bonds and moves are net changes, since a like atom can drop into the hole. Only these products were tried.", "from_this_surface": [{"leaves_as": "SiCl₄(g)", "its_unpaired_electrons_in_r²SCAN+rVV10": 0, "energy_eV": {"r²SCAN+rVV10": 7.01, "RPBE": 6.43, "rev-vdW-DF2": 6.64, "HSE06": 6.99}, "methods_on_the_sign": "they agree", "bonds_cut": {"Si–O": 3, "Si–N": 1, "Si–Cl": 1}, "net_bonds_gained_by_the_rest": {"Si–O": 1, "Si–N": 1, "O–H": 1, "N–H": -1}, "its_ligands": "It had none of its 4 ligands, and took 4 from other atoms.", "atoms_tried": 1, "largest_move_of_the_rest_Å": 4.8, "with_the_rest_in_its_lowest_known_form": {"about": "Another calculation reached a lower structure of the remaining atoms, by taking SiCl₄ off the surface with added HCl (8 in the cell), in another structure of that surface. Getting there from this one may take several hops, which weren't calculated.", "energy_eV": {"r²SCAN+rVV10": 6.91, "RPBE": 6.39, "rev-vdW-DF2": 6.48, "HSE06": 6.82}}}, {"leaves_as": "H₂O(g)", "its_unpaired_electrons_in_r²SCAN+rVV10": 0, "energy_eV": {"r²SCAN+rVV10": 2.64, "RPBE": 2.22, "rev-vdW-DF2": 2.52, "HSE06": 2.53}, "methods_on_the_sign": "they agree", "bonds_cut": {"Si–O": 2, "N–H": 2}, "net_bonds_gained_by_the_rest": {"Si–N": 1, "Si–Cl": 1}, "its_ligands": "It had none of its 2 ligands, and took 2 from other atoms.", "atoms_tried": 12, "largest_move_of_the_rest_Å": 3.48}]}, "the_modified_layer": {"about": "All in r²SCAN+rVV10, as means over each group. For the surface's own atoms, two numbers are the values before and after the modification. Bonds are judged by distance. A back bond joins two of the starting surface's atoms, other than H and terminal groups, and counts as broken once it's 25% longer or another atom has gone into it. ICOHP (more negative for a stronger covalent bond, and not a bond energy) and the bond order ICOBI come from our DFT code's own, still provisional projection, and compare only between bonds of the same elements. Bader's charges are left out where their basins are in doubt. Löwdin's depend on the projection, and show only trends.", "added_atoms": [{"atoms": "4 Cl, held by hydrogen bonds alone", "Bader_charge_e": -0.79, "Löwdin_charge_e": -0.68}, {"atoms": "4 Cl, bonded to 1 Si", "height_over_those_Å": 1.91, "Bader_charge_e": -0.79, "Löwdin_charge_e": -0.24, "Cl–Si": {"length_Å": 2.037, "ICOHP_eV": -8.0, "ICOBI": 0.88}}, {"atoms": "8 H, bonded to 1 N", "height_over_those_Å": 0.21, "Bader_charge_e": 0.48, "Löwdin_charge_e": 0.36, "H–N": {"length_Å": 1.035, "ICOHP_eV": -8.37, "ICOBI": 0.79}}], "lowest_and_highest_added_atom_over_the_starting_top_Å": [-1.01, 3.41], "mean_distance_to_the_nearest_like_added_atom_Å": {"Cl": 3.74, "H": 1.68}, "the_surface's_atoms": [{"atoms": "4 lifted N, bonded to 2 H of the added atoms", "rise_Å": 2.84, "Bader_charge_e": [-1.6, -1.13], "change_of_Löwdin_charge_e": 0.37}, {"atoms": "4 Si, bonded to 1 Cl of the added atoms", "rise_Å": -0.07, "Bader_charge_e": [3.33, 3.3], "change_of_Löwdin_charge_e": -0.09, "back_bonds_an_atom": {"before": 3.0, "kept": 3.0}, "kept_back_bonds": {"to": "O", "length_Å": [1.622, 1.609], "ICOHP_eV": [-8.9, -8.94], "ICOBI": [0.747, 0.767]}}], "broken_back_bonds_in_the_cell": 0, "held_by_hydrogen_bonds_alone": {"NH₄⁺": 4, "Cl⁻": 4}}, "levels_eV": {"about": "The edges are the highest filled and lowest empty levels on the mesh, from the vacuum over the top face. The whole slab's are often states of its untreated back, so the upper half's take only levels with a third or more of their weight above about the starting slab's middle, and can jump by 1 eV or more as a level crosses that share. They are a thin slab's, which may be surface states, and aren't the bulk's ionisation energy or electron affinity.", "edges": {"r²SCAN+rVV10": {"before": {"whole_slab": [-5.96, -0.47], "upper_half": [-5.96, -0.47]}, "after": {"whole_slab": [-6.51, -1.41], "upper_half": [-6.51, -1.41]}}, "HSE06": {"before": {"whole_slab": [-6.72, -0.58], "upper_half": [-6.72, -0.58]}, "after": {"whole_slab": [-7.12, -1.23], "upper_half": [-7.12, -1.23]}}}, "rise_of_the_vacuum_level_over_the_held_atoms'_potential": {"r²SCAN+rVV10": 1.51, "RPBE": 1.49, "rev-vdW-DF2": 1.47, "HSE06": 1.52}}, "other_structures": {"others_that_r²SCAN+rVV10_relaxed_to_within_0.01_to_0.2_eV_a_cell": 3, "some_with_other_sites_or_bonds (which needn't be the next lowest)": [{"r²SCAN+rVV10_energy_above_this_one_eV_a_cell": 1.44, "added_atoms": "7 H bonded to 1 N; 4 Cl bonded to 1 Si; 4 Cl held by hydrogen bonds alone; 1 H bonded to 1 O. Broken bonds of the surface's own: 1."}]}, "structure": {"about": "Relaxed in r²SCAN+rVV10, in Cartesian Å, and without its 56 deepest atoms.", "cell": [[12.857, 0.0, 0.0], [-2.052, 12.692, 0.0], [0.0, 0.0, 29.0]], "added": ["H 7.40 6.50 14.55", "H 5.83 12.34 13.52", "H 8.52 6.66 13.30", "Cl 7.60 3.40 13.15", "H 8.51 9.94 13.07", "Cl 6.47 9.52 12.97", "H 10.87 4.48 12.91", "Cl 10.48 6.91 12.82", "Cl 11.26 0.57 12.79", "H 9.18 0.34 12.72", "H 11.03 2.77 12.70", "H 9.42 9.79 11.73", "Cl 3.26 2.08 10.70", "Cl 1.31 11.10 10.25", "Cl 5.03 7.96 10.22", "Cl 8.66 4.99 10.12"], "others": ["N 7.50 6.52 13.54", "H 10.16 9.52 13.19", "H 7.23 5.58 13.18", "H 6.96 7.33 13.17", "H 7.81 1.28 13.00", "N 8.13 0.31 12.79", "H 9.68 11.12 12.78", "N 9.48 10.11 12.72", "H 9.55 3.56 12.47", "N 10.60 3.65 12.37", "H 5.67 12.67 11.89", "H 10.88 3.83 11.40", "H 11.88 5.96 11.07", "H 0.25 4.87 10.89", "H 9.27 7.82 10.84", "H 7.75 8.54 10.82", "H 5.55 10.88 10.75", "H 12.04 1.18 10.69", "H 4.01 11.42 10.66", "N 4.97 11.65 10.44", "N 8.69 8.56 10.44", "N -0.54 5.30 10.42", "H 0.60 1.92 10.32", "N 12.55 1.65 9.95", "O 8.57 0.50 8.86", "Si -0.24 5.88 8.86", "Si 5.21 12.24 8.85", "Si 8.91 9.06 8.84", "O 4.85 3.69 8.83", "O 1.09 6.83 8.83", "O 10.24 10.00 8.82", "Si 3.54 2.76 8.80", "O 5.95 0.41 8.42", "O 7.61 9.92 8.40", "O 11.34 6.76 8.39", "Si 12.53 1.01 8.39", "O 2.25 3.61 8.38", "Si 1.31 10.48 8.30", "Si 5.03 7.33 8.28", "O 9.64 2.85 8.27", "Si 8.76 4.18 8.25", "O -1.51 12.33 8.21", "O 2.22 9.15 8.20", "O 5.95 6.01 8.17", "O 11.02 0.65 7.93", "Si 9.54 1.28 7.84", "O -0.19 10.12 7.84", "O 3.53 6.94 7.83", "Si 2.05 7.59 7.80", "Si -1.66 10.79 7.80", "O -0.04 4.68 7.78", "Si 5.80 4.46 7.77", "O 7.27 3.79 7.77", "O 3.71 1.53 7.77", "O 9.08 7.87 7.74", "O 5.38 11.08 7.73", "O 1.94 11.63 7.37", "O 0.32 2.08 7.35", "Si 4.74 0.37 7.35", "O 5.63 8.48 7.34", "Si 1.00 3.54 7.33", "Si 6.40 9.91 7.33", "Si 10.14 6.73 7.32", "O 9.41 5.28 7.27"]}, "run_times": ["r²SCAN+rVV10 relaxation of the starting surface in our DFT code, with other functionals' single points, 2 runs (120 atoms): 847 to 1,599 s each on 16 vCPUs (AMD EPYC 9755, Intel Xeon).", "r²SCAN+rVV10 relaxations of a gas in our DFT code, with other functionals' single points, 3 runs (2 to 5 atoms): 71 to 800 s each on 8 vCPUs (AMD EPYC).", "relaxations with the treatment undone, on the learned potential PET-MAD-S (1.6): 92 s on 16 vCPUs (AMD EPYC 9755).", "HSE06 single points in our DFT code, from r²SCAN+rVV10's states, 2 runs (120 to 136 atoms): 45 to 117 s each on one H100.", "basin hopping on the learned potentials PET-MAD-XS and PET-MAD-S (1.6), 5 runs (136 atoms): 2,702 to 9,510 s each on 16 vCPUs (AMD EPYC, Intel Xeon).", "r²SCAN+rVV10 relaxations of a coverage's candidates in our DFT code, with other functionals' single points, 2 runs (136 atoms): 2,079 to 2,946 s each on 16 vCPUs (AMD EPYC 9755, Intel Xeon).", "relaxations with a learned potential, and not DFT, 3 runs (136 atoms): 2 to 4 s each on one shared H100.", "r²SCAN+rVV10 relaxations of the surfaces that products leave behind, in our DFT code, with other functionals' single points (131 atoms): 3,783 s on 16 vCPUs (AMD EPYC 9755)."]}